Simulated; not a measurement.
{"formula": "AuInS2", "space_group": "Pccm", "property": "refractive index and optical absorption", "method": {"name": "r²SCAN+rVV10 by independent particles, moved to HSE06's gap, without excitons, local fields, phonons or spin–orbit coupling", "program": "dft", "known_error": "In our tests on 54 crystals with direct gaps over 1.2 eV, it missed the refractive index measured below the gap by 3% on average, while Abbe numbers were about a quarter too high, and absorption near the edge was often only half the measured."}, "notes": ["Local fields would lower the index and the absorption most for light polarised perpendicular to its layers. In our tests on four layered semiconductors, that index less the one within the layers was 0.2 to 0.6 too high, so a large birefringence may be half the real one, and a small one many times too small or of the wrong sign. If p, d or f levels of Au form a band edge, spin–orbit coupling mixes them, which can shrink the spread between polarisations.", "The onsets share the error of HSE06's gap. In our tests on 150 semiconductors to which it gave 1 to 4 eV, HSE06 missed the measured gap by 0.3 eV on average, and was up to about 1 eV too narrow in ionic ones.", "The remaining notes are on the crystal's structure and ground state.", "The gap in r²SCAN+rVV10 is typically 20 to 30% too narrow, by our tests."], "caution": "Some of these results are doubtful; see the notes after them.", "values": {"refractive_index_at_long_wavelengths": 2.57, "electronic_permittivity": 6.6, "refractive_index_at_589_nm": 2.76, "refractive_index_at_589_nm_by_polarisation": {"along a": 2.57, "along b": 2.88, "along c": 2.82}, "birefringence_at_long_wavelengths": 0.276, "birefringence_at_589_nm": 0.31, "abbe_number": null, "onset_of_direct_absorption_at_1_per_μm_eV": 2.69, "onset_above_band_gap_eV": 0.62, "onset_of_direct_absorption_at_10_per_μm_eV": 3.38, "direct_absorption_at_589_nm_per_μm": 0, "efficiency_of_an_ideal_solar_cell_0.5_μm_thick_by_direct_absorption_percent": 6.4}, "structure": {"cell": {"a": 4.32, "b": 6.647, "c": 6.628}, "sites": [["Au", "2a", 0, 0, 0], ["In", "2g", 0, 0.5, 0.25], ["S", "4q", 0.2929, 0.2898, 0]], "relaxed_in": "r²SCAN+rVV10", "starting_structure": "a calculated one from the Alexandria database"}, "ground_state": {"method": "r²SCAN+rVV10", "program": "dft", "energy_above_hull_meV_per_atom": 34, "magnetic_order": "none"}, "notes_on_the_results": {"notes": ["Every transition is moved up by 0.63 eV, which makes the least direct gap 2.68 eV, as in HSE06. The band gap in HSE06 is 2.06 eV, and without phonons nothing is absorbed between the two.", "The transition across r²SCAN+rVV10's least direct gap, at Γ, is allowed: its Kane energy 2|p|²/m is 1.53 eV, as a mean over polarisations (0.00 along a, 0.00 along b and 4.6 along c).", "Some polarisation reaches 1 per μm at 2.68 eV, and at 3.06 eV all of them do, a spread of 0.38 eV. By axis, it is first reached at 2.73 eV along a, 3.06 eV along b and 2.68 eV along c.", "Up to 10 eV, the mean ε₂, smoothed by 0.1 eV, has peaks of 9.1 at 4.7 eV and 9.2 at 6.5 eV.", "The mean index rises by 0.1961 from 656 to 486 nm, for an Abbe number of 9.0, which doesn't count, since the crystal absorbs at or near those wavelengths.", "Sunlight (AM1.5G) offers 13.2 mA/cm² above the band gap of 2.06 eV, of which a film 500 nm thick on a mirror, with no reflection at its front, absorbs 4.0 by direct transitions. With only the radiative loss of a perfect absorber with that gap, a film's efficiency would be 6.4%. With so indirect a gap a real film also absorbs with a phonon's help, as silicon does, and could be far more efficient.", "Spin–orbit coupling, which is left out, narrows the least direct gap by 0.15 eV, and may move the onsets by as much.", "The remaining notes are on the crystal's structure and ground state.", "The crystal lies 34 meV per atom above another structure of this formula, one from OQMD in space group R-3m."]}, "run_times": {"this_property": ["HSE06 single point with band energies (8 atoms, 108 k-points, bands at 3 k-points): 19 s on 16 vCPUs (AMD EPYC).", "r²SCAN+rVV10 single point with independent-particle optics (8 atoms, 90 k-points, 45-point k-mesh for the optics, 80 bands, k·p interpolation between the k-points): 23 s on 4 vCPUs (AMD EPYC).", "r²SCAN+rVV10 single point with independent-particle optics (8 atoms, 90 k-points, 1 k-point for the optics, 15 empty bands): 14 s on 4 vCPUs (AMD EPYC).", "Together these used 7.5 vCPU-minutes."]}}